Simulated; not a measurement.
{"formula": "Cu3Mn3Te8", "space_group": "R-3m", "property": "plasma frequency and Fermi velocity", "method": {"name": "r²SCAN", "program": "The DFT code and BoltzTraP2 26.3.1", "known_error": "In our tests on 28 metals, its plasma frequencies missed the measured ones by 13% in the median and were mostly too high, most of all in the magnets Fe and FeSn, at 1.7 and 2.6 times the measured."}, "notes": ["BoltzTraP2 interpolated the bands from 489 irreducible k-points. The sums over the Fermi surface are at 300 K, without spin–orbit coupling. The plasma frequency is Drude's, unscreened. All electrons are taken to have one mean free path λ, which isn't calculated. Correlations that make electrons heavier are left out.", "These are the figures of the magnetic order that is given, and can change much with that order.", "The remaining notes are on the crystal's structure and ground state.", "r²SCAN can give a metal moments that are too large, or that the real one lacks, and can choose the wrong order."], "structure": {"cell": {"a": 7.913, "c": 19.54}, "sites": [["Cu", "3a", 0, 0, 0], ["Cu", "6c", 0, 0, 0.3767], ["Mn", "9d", 0.5, 0, 0.5], ["Te", "6c", 0, 0, 0.2454], ["Te", "18h", 0.1576, 0.8424, 0.0849]], "relaxed_in": "r²SCAN", "starting_structure": "a calculated one from the Alexandria database"}, "values": {"plasma_frequency_eV": 3.38, "rms_fermi_velocity_1e5_m_per_s": 4.33, "resistivity_times_mean_free_path_1e-16_ohm_m2": 20.2, "lowest_plasma_frequency_eV": 3.37, "highest_plasma_frequency_eV": 3.39, "resistivity_times_mean_free_path_along_best_axis_1e-16_ohm_m2": 20.1, "resistivity_times_mean_free_path_along_worst_axis_1e-16_ohm_m2": 20.4, "spin_polarisation_of_current_percent": 52}, "ground_state": {"method": "r²SCAN", "program": "dft", "energy_above_hull_meV_per_atom": 35, "magnetic_order": "ferromagnetic"}, "notes_on_the_results": {"notes": ["The plasma frequency is 3.39 eV in the ab plane and 3.37 along c, with a root mean square of 3.38.", "The resistivity times λ is 20.1 × 10⁻¹⁶ Ω m² in the ab plane and 20.4 along c, with a harmonic mean of 20.2.", "The mean plasma frequency is 2.95 eV for the majority spin and 1.65 eV for the minority spin, which add in squares. In these sums the two spins have 0.35 and 0.24 states per eV and atom, with root-mean-square velocities of 4.89 and 3.33 × 10⁵ m/s. With one relaxation time, the current's spin polarisation is 52%, in favour of the majority spin."]}, "run_times": {"this_property": ["r²SCAN single point with band energies, 8 runs (14 atoms, 400 k-points, spin-polarised): from 21 s (bands at 32 k-points) to 2.1 min (bands at 320 k-points) on 16 vCPUs (AMD EPYC), summing to 11 min.", "BoltzTraP2, band interpolation and Boltzmann transport, 4 runs (14 atoms, 14 bands): from 6 s (32 irreducible k-points) to 8 s (489 irreducible k-points) on 4 vCPUs (AMD EPYC), summing to 26 s.", "Together these used 3.0 vCPU-hours."]}}